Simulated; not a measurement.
{"formula": "Sr4MgRe2O12", "space_group": "R-3m", "property": "band gap", "method": {"name": "HSE06, without phonons or spin–orbit coupling, but for the values that name the coupling", "program": "dft", "known_error": "In our tests on 25 oxides of early transition metals to which it gave 2 to 4 eV, HSE06 missed the measured gap, mostly an edge of absorption, by 0.4 eV on average, and was usually too wide."}, "notes": ["HSE06's band edges were sought on its k-mesh, at points where the ground state's bands lie at or near their edges, and where its own levels pointed to a narrower gap. So a place that symmetry doesn't fix is usually taken from those bands, and is only rough.", "The change that spin–orbit coupling makes to the gap is from HSE06 made self-consistent with it.", "Coordinates of k are in the reciprocal axes of the conventional cell."], "structure": {"cell": {"a": 5.534, "c": 26.797}, "sites": [["Sr", "6c", 0, 0, 0.1324], ["Sr", "6c", 0, 0, 0.2915], ["Mg", "3a", 0, 0, 0], ["Re", "6c", 0, 0, 0.4206], ["O", "18h", 0.1591, 0.8409, 0.623], ["O", "18h", 0.1622, 0.8378, 0.4563]], "relaxed_in": "r²SCAN", "starting_structure": "a calculated one from the Materials Cloud three-dimensional crystals database, as copied in the data set Massive Atomic Diversity"}, "values": {"band_gap_eV": 3.2, "gap_type": "indirect", "valence_top_at": "Γ", "conduction_bottom_at": "near k = (0.42, 0, 1.24)", "least_direct_gap_eV": 3.26, "least_direct_gap_at": "near k = (0.39, 0, 1.1)", "band_gap_with_spin_orbit_eV": 3.17, "least_direct_gap_with_spin_orbit_eV": 3.22}, "ground_state": {"method": "r²SCAN", "program": "dft", "energy_above_hull_meV_per_atom": 0, "band_gap_eV": 2.25, "band_gap_with_spin_orbit_eV": 2.21, "magnetic_order": "none"}, "run_times": {"this_property": ["HSE06 single point with band energies, 2 runs (19 atoms): 18 s (25 k-points, bands at 2 k-points) and 30 s (49 k-points, bands at 5 k-points) on 16 vCPUs (AMD EPYC).", "HSE06+SOC single point with band energies (19 atoms, 25 k-points, bands at 2 k-points): 91 s on 32 vCPUs (AMD EPYC).", "Together these used 61 vCPU-minutes."]}}